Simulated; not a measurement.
{"fragment": "SiH3CH3", "formula": "SiCH6", "face": "NbSi₂(10-12)", "about": "Part of a network of reactions for the thermal atomic layer deposition of NbSi2 on itself. The slab was cut from the crystal at rev-vdW-DF2's lattice (a = 4.810, c = 6.607 Å), and is 7.6 Å thick, with its lowest 52% of atoms held and Si outermost. In rev-vdW-DF2 it had the lowest surface energy, by only 1 to 3%, of 24 endings of 6 low-index faces that aren't polar, each in its smallest cell, at chemical potentials midway between those of the film's equilibria with its two neighbouring solids. In rev-vdW-DF2's tests of this slab with Cl, CO and an adatom, a finer k-mesh than the energies' moved an energy of adsorption by up to 0.006 eV (0.5%), a wider cell (where the site was the same) by 0.01 eV (1.0%), and more held layers by 0.03 eV (2.5%), where the percentages are of those energies' mean size.", "method": "Plane-wave PAW DFT. rev-vdW-DF2 made the structures and vibrations, from starts that learned potentials proposed, and r²SCAN+rVV10, optB88-vdW and RPBE are single points on those structures. optB88-vdW is close kin to rev-vdW-DF2, so their agreement shows little, and RPBE has no dispersion, so it binds large fragments too weakly. A star marks what is adsorbed. Each fragment is alone in its cell on a clean face, where a film that grows is crowded and rough. Energies are electronic, with no zero-point energy unless they say so. The slab is Nb27Si60, with its lowest 45 atoms held, in a cell of 1.53 nm² by 25 Å, with a dipole correction. Its k-mesh is 2×2 shifted for structures and 3×3 shifted for energies, which are extrapolated from a Gaussian smearing of 0.2 eV. Each energy had a search for lower electronic states. rev-vdW-DF2's also tested for a magnet, and the other methods have spin only where it found one. Free molecules and solids were relaxed in rev-vdW-DF2 too, in cells and meshes of their own, and each method has one cutoff for them and the slab. Atoms count as bonded within 1.22 times the sum of their covalent radii plus 0.1 Å, and hollows of different stacking aren't told apart. Wavenumbers are with the slab held still, so by the reduced mass the stretch of a bond to one of its atoms is too low, by up to about half where that atom is much the lighter.", "search": "The learned potential PET-MAD relaxed 40 starts, which were made by bringing the free molecule down onto the face, and as that could put its centre on the slab, 24 more that were docked. It then tried 16 changes to the lowest. Another learned potential relaxed 96 more starts. DFT relaxed 2 of the proposed structures.", "known_errors": ["Against 9 binding energies of H, O and small molecules on Ru, Rh and Ir, derived from measurements, the mean absolute error was 0.33 eV (29% of the mean size) in rev-vdW-DF2, 0.49 (43%) in r²SCAN+rVV10, 0.33 (29%) in optB88-vdW and 0.29 (25%) in RPBE. In rev-vdW-DF2, all of them were too strong. RPBE's error is mostly that of NH₃ and two alkanes, which it binds too weakly or not at all. In rev-vdW-DF2, 7 differences between them of over 0.2 eV (0.61 on average) were 25% off, and 100% had the right sign. So rev-vdW-DF2 missed our pass mark (0.2 eV and 25%, with differences under 50% off and 85% right in sign). Trends between faces are barely tested. No measured case had a halogen, a precursor or a large ligand, or was on Mo or a compound.", "A random 75 early fragments were searched again, about three times as hard and from another seed. In rev-vdW-DF2 that found a state over 0.1 eV lower (3% of a mean formation energy) in 6 of them, by at most 0.8 eV. The larger ones among them had had about 50 to 65 starts on PET-MAD, where later ones have 112."], "first_starts_that_became_something_else_on_PET-MAD": {"SiH2CH3* + H*": 1}, "adsorption_energy_eV": {"reaction": "SiH3CH3(g) → SiH3CH3*", "rev-vdW-DF2": -0.85, "r²SCAN+rVV10": -0.91, "optB88-vdW": -0.7, "RPBE": -0.1, "range": "0.81 eV, 127% of their mean size (0.21 eV without RPBE)", "signs": "agree"}, "formation_energy_eV": {"reaction": "CH4(g) + SiH4(g) → SiH3CH3* + H2(g)", "rev-vdW-DF2": -0.61, "r²SCAN+rVV10": -0.65, "optB88-vdW": -0.46, "RPBE": 0.23, "range": "0.88 eV, 181% of their mean size (0.19 eV without RPBE)", "signs": "differ, but only by RPBE's"}, "desorption": {"about": "Whole, by detailed balance with an ideal gas, assuming that every collision sticks with no barrier, on 15 sites a nm². It may react sooner. The adsorbate's atoms vibrate harmonically on a rigid slab, with imaginary modes and those under 50 cm⁻¹ raised to that, which understates the entropy of what is loosely bound.", "°C": [200, 300, 400], "rev-vdW-DF2_zero_point_change_on_adsorbing_eV": -0.01, "free_energy_of_adsorption_at_10_Pa_eV": {"rev-vdW-DF2": [0.35, 0.6, 0.85], "r²SCAN+rVV10": [0.3, 0.55, 0.8], "optB88-vdW": [0.5, 0.75, 1.0]}, "log10_rate_constant_per_s": {"rev-vdW-DF2": [7.8, 9.3, 10.4], "r²SCAN+rVV10": [7.2, 8.8, 10.0], "optB88-vdW": [9.4, 10.7, 11.5], "range": [2.2, 1.9, 1.5]}, "unbound_at_this_structure_or_too_weakly_bound_for_a_rate_in": ["RPBE"]}, "in_rev-vdW-DF2": {"bonded": "Si to 2 Nb and 1 Si; H to 1 Nb (×2)", "bonds_to_the_slab_Å": {"Si5–Si(s)": [2.67], "Si5–Nb(s)": [2.77, 2.78], "H7–Nb(s)": [1.92], "H8–Nb(s)": [1.91]}, "own_bonds_Å": {"C1–H2": 1.1, "C1–H3": 1.1, "C1–H4": 1.1, "C1–Si5": 1.89, "Si5–H6": 1.51, "Si5–H7": 1.67, "Si5–H8": 1.7}, "bader_charge_e": -0.44, "bader_charges_e": {"C1": -0.7, "H2": 0.02, "H3": 0.01, "H4": 0.02, "Si5": 2.0, "H6": -0.64, "H7": -0.58, "H8": -0.56}, "work_function_eV": {"clean": 4.98, "with_it": 4.72}, "d_band_centre_of_the_bonded_atoms_when_clean_eV": 0.62, "largest_move_of_a_slab_atom_Å": 0.15, "wavenumbers_cm-1": "83 102 129 188 199 218 452 538 636 670 737 749 861 1078 1212 1225 1383 1389 1415 1452 2033 2936 3013 3032", "poses_and_their_eV_above_it_on_the_structures_mesh": [["Si to 2 Nb and 1 Si; H to 1 Nb (×2)", 0.0], ["Si to 1 Nb; H to 1 Nb", 0.33]], "structure_Å": "C1 0.00 0.00 2.65; H2 -0.39 0.89 3.16; H3 -0.84 -0.55 2.21; H4 0.49 -0.64 3.40; Si5 1.31 0.55 1.40; H6 2.33 1.26 2.26; H7 2.27 -0.82 1.27; H8 0.64 1.99 0.82; Nb(s) 0.94 1.77 -1.05; Nb(s) 2.30 -1.07 -0.63; Si(s) 3.40 1.35 -0.05"}, "run_times": ["a search for a fragment's poses with the learned potential PET-MAD (95 atoms): 298 s on 16 vCPUs (Intel Xeon).", "relaxations with a learned potential, and not DFT (95 atoms): 19 s on one shared H100.", "rev-vdW-DF2 relaxation of a slab, 3 runs (87 to 95 atoms): 33 to 208 s each on 16 vCPUs (AMD EPYC).", "rev-vdW-DF2 single point on a slab, with a search for lower electronic states, 3 runs (87 to 95 atoms): 16 to 225 s each on 16 vCPUs (AMD EPYC).", "r²SCAN+rVV10 single point on a slab, with a search for lower electronic states, 2 runs (87 to 95 atoms): 89 to 115 s each on 16 vCPUs (AMD EPYC).", "optB88-vdW single point on a slab, with a search for lower electronic states, 2 runs (87 to 95 atoms): 48 to 70 s each on 16 vCPUs (AMD EPYC, Intel Xeon).", "RPBE single point on a slab, with a search for lower electronic states, 2 runs (87 to 95 atoms): 24 to 32 s each on 16 vCPUs (AMD EPYC).", "rev-vdW-DF2 force constants of an adsorbate by finite differences in the DFT code, 2 runs (95 atoms): 374 to 446 s each on 16 vCPUs (AMD EPYC, Intel Xeon)."]}